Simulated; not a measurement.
{"formula": "BiCuS2", "space_group": "Pnma", "property": "electronic permittivity and Born charges", "method": {"name": "HSE06 perturbation theory, with the ions held, on the structure from r²SCAN+rVV10", "program": "dft", "known_error": "In our tests of HSE06 on 19 crystals without moments, the electronic permittivity was typically 2% from the measured one, and at worst 35% too low."}, "notes": ["The indices and the reflectance, at normal incidence, hold well below the gap and above the vibrations, and the polarisability is by Clausius and Mossotti's relation. A single permittivity is a mean over directions, and the single index and the reflectance follow from the mean electronic permittivity. The principal indices are listed lowest first, and the birefringence is their spread.", "Tensors have x along a and y in the plane of a and b, and a Born tensor is that of the atom at its site's listed position, with a row for each direction of the field. An element's sites are numbered in the structure's order.", "The structure's stability wasn't tested in HSE06.", "The values leave out spin–orbit coupling.", "The remaining notes are on the crystal's structure and ground state.", "r²SCAN+rVV10 puts Cu's and Ag's filled d levels too high, so such a compound's gap is typically 0.6 to 1.1 eV too narrow, and can close.", "With spin–orbit coupling a gap in r²SCAN+rVV10 is usually too narrow, so it needn't be nearer the real one than the gap without."], "caution": "Some of these results are doubtful; see the notes after them.", "structure": {"cell": {"a": 6.18, "b": 3.891, "c": 14.362}, "sites": [["Bi", "4c", 0.2323, 0.25, 0.0623], ["Cu", "4c", 0.2443, 0.25, 0.8285], ["S", "4c", 0.1389, 0.25, 0.4011], ["S", "4c", 0.377, 0.25, 0.6804]], "relaxed_in": "r²SCAN+rVV10", "starting_structure": "a measured one from the Crystallography Open Database"}, "values": {"electronic_permittivity": 10.6, "refractive_index": 3.26, "principal_refractive_indices": [3.17, 3.246, 3.349], "birefringence": 0.179, "reflectance_below_the_gap": 0.281, "electronic_polarisability_Å3_per_formula_unit": 15.7, "electronic_permittivity_tensor": [[10.5, 0, 0], [0, 11.2, 0], [0, 0, 10.0]], "born_charges_e": [{"site": "Bi", "mean": 3.81, "tensor": [[3.27, 0, -1.0], [0, 5.18, 0], [-1.16, 0, 2.98]]}, {"site": "Cu", "mean": 0.7, "tensor": [[0.66, 0, -0.09], [0, 0.83, 0], [0.21, 0, 0.61]]}, {"site": "S1", "mean": -2.37, "tensor": [[-2.58, 0, -0.22], [0, -2.5, 0], [-0.45, 0, -2.01]]}, {"site": "S2", "mean": -2.14, "tensor": [[-1.34, 0, -0.51], [0, -3.51, 0], [-0.38, 0, -1.58]]}]}, "ground_state": {"method": "r²SCAN+rVV10", "program": "dft", "energy_above_hull_meV_per_atom": 0, "magnetic_order": "none"}, "notes_on_the_results": {"notes": ["Where the gap without exact exchange is narrow or closed, as it is here, HSE06's electronic permittivity can be far off. In our test on PbS, as HSE06 relaxed it, it was 24% too low."]}, "run_times": {"this_property": ["HSE06 single point (16 atoms, 24 k-points): 22 s on 16 vCPUs (AMD EPYC).", "HSE06 DFPT permittivity and Born charges with their ground state (16 atoms, 24 k-points, 560-point k-mesh for the field's response in a reduced basis, 6-point k-mesh for the exact exchange in that response): 64 min on 32 vCPUs (Intel Xeon).", "Together these used 34 vCPU-hours."]}}